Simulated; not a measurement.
{"formula": "NH4MgPO4·6H2O", "space_group": "Pmn2_1", "property": "relaxed structure and formation energy", "method": {"name": "r²SCAN+rVV10", "program": "dft", "known_error": "On molecular and organic crystals with hydrogen in our tests, none with a Hubbard U, it put 14 formation energies 0.1 eV per atom below their measured enthalpies, and made volumes 5% too small, on average. Its competing phases and elements may have used any of our builds. Put on one zero, their energies agreed within 0.13 meV per atom in nine of ten, but about one magnetic run in fifty ended in another state."}, "notes": ["The hull is built from a list of measured and predicted phases of these elements, in the same method. Most of those were relaxed by a learned potential and then loosely by DFT, which in a few left the potential's cell as it was.", "The formation energy leaves out zero-point energy, which matters with so much hydrogen, and in our tests those of compounds rich in N–H bonds lay 0.06 to 0.19 eV per atom below their measured enthalpies.", "The cohesive energy is relative to free atoms, and not to free molecules.", "A label such as H1 counts that element's sites, in the structure's order.", "Our list of phases has no other structure of this formula, so none was compared.", "In a crystal of molecules, the gap in r²SCAN+rVV10 was typically 35 to 45% narrower than by G₀W₀ in our tests."], "structure": {"cell": {"a": 6.902, "b": 6.049, "c": 11.128}, "sites": [["N", "2a", 0, 0.1217, 0.0003], ["H", "2a", 0, 0.1449, 0.0915], ["H", "2a", 0, 0.2709, 0.9529], ["H", "2a", 0, 0.678, 0.3959], ["H", "2a", 0, 0.7769, 0.5278], ["H", "4b", 0.1205, 0.0275, 0.9803], ["H", "4b", 0.1169, 0.5084, 0.2412], ["H", "4b", 0.1808, 0.877, 0.7166], ["H", "4b", 0.1798, 0.6673, 0.9331], ["H", "4b", 0.202, 0.2953, 0.5544], ["H", "4b", 0.2512, 0.1245, 0.7298], ["Mg", "2a", 0, 0.1289, 0.3613], ["P", "2a", 0, 0.499, 0.733], ["O", "2a", 0, 0.4469, 0.2819], ["O", "2a", 0, 0.5198, 0.8714], ["O", "2a", 0, 0.7314, 0.6752], ["O", "2a", 0, 0.8163, 0.4412], ["O", "4b", 0.1839, 0.3755, 0.6918], ["O", "4b", 0.2062, 0.0304, 0.2411], ["O", "4b", 0.2224, 0.235, 0.4718]], "relaxed_in": "r²SCAN+rVV10", "before_relaxation": {"source": "a measured one from the Crystallography Open Database", "space_group": "Pmn2_1", "cell": {"a": 6.955, "b": 6.142, "c": 11.218}, "sites": [["N", "2a", 0, 0.1343, 0], ["H", "2a", 0, 0.1689, 0.0878], ["H", "2a", 0, 0.2814, 0.9519], ["H", "2a", 0, 0.6826, 0.4052], ["H", "2a", 0, 0.7808, 0.5334], ["H", "4b", 0.1148, 0.0443, 0.9816], ["H", "4b", 0.1157, 0.493, 0.2352], ["H", "4b", 0.18, 0.8904, 0.7231], ["H", "4b", 0.1831, 0.6702, 0.9331], ["H", "4b", 0.1989, 0.2993, 0.5527], ["H", "4b", 0.2489, 0.1354, 0.7324], ["Mg", "2a", 0, 0.1234, 0.361], ["P", "2a", 0, 0.5069, 0.7332], ["O", "2a", 0, 0.4232, 0.2687], ["O", "2a", 0, 0.5236, 0.8702], ["O", "2a", 0, 0.7382, 0.6793], ["O", "2a", 0, 0.8171, 0.4473], ["O", "4b", 0.1823, 0.3861, 0.6915], ["O", "4b", 0.2115, 0.0148, 0.2477], ["O", "4b", 0.2179, 0.2382, 0.4708]]}}, "values": {"formation_energy_eV_per_atom": -1.333, "energy_above_hull_meV_per_atom": 0, "cohesive_energy_eV_per_atom": 3.95, "band_gap_eV": 5.4, "gap_is_direct": false, "least_direct_gap_eV": 5.46, "density_g_per_cm3": 1.75, "volume_Å3_per_atom": 8.01, "magnetic_order": "none", "dimensions_of_bonding": 0, "is_polar": true, "nearest_neighbours_Å": {"H–O": 0.98, "N–H": 1.02, "P–O": 1.54, "Mg–O": 2.04}, "neighbours": {"N": "4 H (1 at 1.02, 2 at 1.03 and 1 at 1.05 Å)", "H1": "1 N at 1.02 Å, facing 2 O at 2.30 Å (N–H···O 133°)", "H2 and H5": "1 N at 1.03 to 1.05 Å, facing 1 O at 1.76 to 1.92 Å (N–H···O 157 to 179°)", "H3": "1 O at 0.98 Å, facing 1 O at 1.89 Å (O–H···O 169°)", "H4, H6, H7, H8, H9 and H10": "1 O at 0.99 to 1.00 Å, facing 1 O at 1.60 to 1.68 Å (O–H···O 172 to 179°)", "Mg": "6 O at 2.04 to 2.12 Å [MgO₆ octahedron, angles 88 to 96°]", "P": "4 O (3 at 1.54 and 1 at 1.55 Å)", "O1, O4, O6 and O7": "2 H at 0.98 to 1.00 Å (105 to 108° apart) and 1 Mg at 2.04 to 2.12 Å", "O2, O3 and O5": "1 P at 1.54 to 1.55 Å"}, "lowest_mixture_of_other_formulas": [{"formula": "Mg3(PO4)2·8H2O", "space_group": "C2/m", "share_of_atoms": 0.364, "formation_energy_eV_per_atom": -1.732, "structure_is_from": "the Materials Project"}, {"formula": "H2O", "space_group": "R-3", "share_of_atoms": 0.355, "formation_energy_eV_per_atom": -1.067, "structure_is_from": "the Materials Project"}, {"formula": "(NH4)7(HPO4)2(PO4)", "space_group": "P2_1", "share_of_atoms": 0.256, "formation_energy_eV_per_atom": -1.047, "structure_is_from": "the Materials Project"}, {"formula": "Mg(OH)2", "space_group": "P-3m1", "share_of_atoms": 0.025, "formation_energy_eV_per_atom": -1.908, "structure_is_from": "the Materials Project"}], "energy_above_that_mixture_meV_per_atom": -9}, "measured": ["Measured at an unlisted temperature: a = 6.955 Å, b = 6.142 Å and c = 11.218 Å (Ferraris et al., Acta Crystallographica B, 1986; COD 9007674). The relaxed volume is 3.0% smaller. In the measured cell, the relaxed fractional coordinates put every atom within 0.22 Å of its measured place.", "The measured piezoelectric coefficient d₃₃ is 3.5 pC/N, along c, at room temperature, by the inverse piezoelectric effect, on a poled single crystal (Prywer et al., Scientific Reports, 2021). In this crystal's measurements the axes have been renamed where needed, so that they should be the calculated cell's. The papers may name them otherwise.", "Measured: density 1.71 g/cm³ (struvite).", "Measured: density 1.711 g/cm³ (struvite, measured specific gravity).", "Measured: formation enthalpy -3680.1 kJ/mol for MgNH4PO4(H2O)6 (298 K).", "Measured: formation enthalpy -881 kcal/mol for Mg(NH4)PO4(H2O)6, or -1.317 eV/atom.", "Measured: formation enthalpy -881 kcal/mol for Mg(NH4)PO4(H2O)6.", "Measured: volume 8.26 Å³/atom (diffraction)."], "notes_on_the_results": {"notes": ["DFT reaches this structure both by itself and after a learned potential has taken the relaxation's first steps. No distortion of lower symmetry was looked for, except any that an order of spins or orbitals brings, so the crystal may be unstable against one.", "The strongest bonds, judged by their lengths, form separate MgO₆H₁₂, NH₄ and PO₄ groups, and the shortest contact between those is H–O at 1.60 Å. Between atoms other than H it is O–O at 2.59 Å.", "The formation energy is relative to N₂ molecules, H₂ molecules, hcp Mg, black P (measured enthalpies usually start from red P or else from white P, which lies higher) and O₂ molecules.", "The relaxed crystal is itself among the listed phases, one from the Materials Project, and the Materials Project or the COD lists a sample in its space group.", "No moments survive from a start with parallel spins.", "The band gap is indirect, from a point near k = (0.27, 0.5, 0.04) to Γ. The least direct gap lies at Γ. Here k is in the reciprocal axes of the conventional cell."]}, "run_times": {"relaxation_and_ground_state": ["The learned potential PET-MAD, first guess at the structure, which DFT may not use (58 atoms): 19 s on 4 vCPUs (Intel Xeon).", "r²SCAN+rVV10 single point, 2 runs (58 atoms, 24 k-points, spin-polarised): 13 to 21 s each on 16 vCPUs.", "r²SCAN+rVV10 relaxation, 4 runs (58 atoms): from 15 s (18 k-points, 6 steps) to 29 s (24 k-points, 8 steps) on 16 vCPUs (AMD EPYC), summing to 81 s.", "r²SCAN+rVV10 single point with band energies, 2 runs (58 atoms, 24 k-points): 12 s (bands at 14 k-points) and 28 s (bands at 58 k-points) on 16 vCPUs (AMD EPYC).", "Together these used 43 vCPU-minutes."]}}